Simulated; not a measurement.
{"formula": "Sc2Ti4Sn3C3", "space_group": "C2/c", "property": "plasma frequency and Fermi velocity", "method": {"name": "r²SCAN", "program": "The DFT code and BoltzTraP2 26.3.1", "known_error": "In our tests on 28 metals, its plasma frequencies missed the measured ones by 13% in the median and were mostly too high, most of all in the magnets Fe and FeSn, at 1.7 and 2.6 times the measured."}, "notes": ["BoltzTraP2 interpolated the bands from 3383 irreducible k-points. The sums over the Fermi surface are at 300 K, without spin–orbit coupling. The plasma frequency is Drude's, unscreened. All electrons are taken to have one mean free path λ, which isn't calculated. Correlations that make electrons heavier are left out."], "values": {"plasma_frequency_eV": 3.64, "rms_fermi_velocity_1e5_m_per_s": 4.88, "resistivity_times_mean_free_path_1e-16_ohm_m2": 19.6, "lowest_plasma_frequency_eV": 2.27, "highest_plasma_frequency_eV": 4.19, "resistivity_times_mean_free_path_along_best_axis_1e-16_ohm_m2": 15.5, "resistivity_times_mean_free_path_along_worst_axis_1e-16_ohm_m2": 38.5}, "structure": {"cell": {"a": 9.694, "b": 5.597, "c": 14.407, "beta": 103.03}, "sites": [["Sc", "8f", 0.0507, 0.0808, 0.9114], ["Ti", "8f", 0.1096, 0.412, 0.0773], ["Ti", "8f", 0.2264, 0.4195, 0.4227], ["Sn", "4e", 0, 0.5608, 0.25], ["Sn", "8f", 0.1786, 0.0951, 0.2512], ["C", "4c", 0.25, 0.25, 0], ["C", "8f", 0.0873, 0.2619, 0.4999]], "relaxed_in": "r²SCAN", "starting_structure": "a calculated one from the Open Quantum Materials Database"}, "ground_state": {"method": "r²SCAN", "program": "dft", "energy_above_hull_meV_per_atom": 39, "magnetic_order": "none"}, "notes_on_the_results": {"notes": ["The plasma frequency is 4.19 eV along a, 4.14 along b and 2.27 normal to the ab plane, with a root mean square of 3.64. On their own k-mesh, these sums have 0.34 states per eV and atom at the Fermi level.", "The resistivity times λ is 15.5 × 10⁻¹⁶ Ω m² along a, 15.9 along b and 38.5 normal to the ab plane, with a harmonic mean of 19.6."]}, "run_times": {"this_property": ["r²SCAN single point with band energies, 13 runs (24 atoms, 120 k-points): from 40 s (bands at 61 k-points) to 5.6 min (bands at 846 k-points) on 16 vCPUs, summing to 31 min.", "BoltzTraP2, band interpolation and Boltzmann transport, 4 runs (24 atoms, 8 bands): from 3 s (61 irreducible k-points) to 9 s (1,116 irreducible k-points) on 4 vCPUs (AMD EPYC), summing to 18 s.", "BoltzTraP2, band interpolation and Boltzmann transport (24 atoms, 8 bands, 3,383 irreducible k-points): 39 s on 32 vCPUs (AMD EPYC).", "Together these used 8.7 vCPU-hours."]}}